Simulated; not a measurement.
{"formula": "TbNiGa2", "space_group": "Cmcm", "property": "plasma frequency and Fermi velocity", "method": {"name": "r²SCAN", "program": "Our DFT code and BoltzTraP2 26.3.1", "known_error": "In our tests on 28 metals, its plasma frequencies missed the measured ones by 13% in the median and were mostly too high, most of all in the magnets Fe and FeSn, at 1.7 and 2.6 times the measured."}, "notes": ["BoltzTraP2 interpolated the bands from 672 irreducible k-points. The sums over the Fermi surface are at 300 K, without spin–orbit coupling. The plasma frequency is Drude's, unscreened. All electrons are taken to have one mean free path λ, which isn't calculated. Correlations that make electrons heavier are left out.", "The remaining notes are on the crystal's structure and ground state.", "A real form can lie above another if it is made at high pressure or temperature. DFT can also misrank two forms, as r²SCAN puts rutile above anatase, and hcp Co above bcc.", "Tb is calculated as trivalent, with its 4f electrons held in the core, so their moment and levels are left out. Its PAW file is pslibrary's, regenerated with an added f projector that was set by agreement with VASP."], "structure": {"cell": {"a": 4.066, "b": 10.2, "c": 6.625}, "sites": [["Tb", "4c", 0, 0.0682, 0.25], ["Ni", "4c", 0, 0.7879, 0.25], ["Ga", "8f", 0, 0.3502, 0.055]], "relaxed_in": "r²SCAN", "starting_structure": "a calculated one from the Materials Project"}, "values": {"plasma_frequency_eV": 4.0, "rms_fermi_velocity_1e5_m_per_s": 5.42, "resistivity_times_mean_free_path_1e-16_ohm_m2": 17.6, "lowest_plasma_frequency_eV": 3.15, "highest_plasma_frequency_eV": 4.88, "resistivity_times_mean_free_path_along_best_axis_1e-16_ohm_m2": 11.7, "resistivity_times_mean_free_path_along_worst_axis_1e-16_ohm_m2": 25.5}, "ground_state": {"method": "r²SCAN", "program": "our DFT code", "energy_above_hull_meV_per_atom": 14, "magnetic_order_without_4f_moments": "none"}, "notes_on_the_results": {"notes": ["The plasma frequency is 4.88 eV along a, 3.77 along b and 3.15 along c, with a root mean square of 4.00. On their own k-mesh, these sums have 0.36 states per eV and atom at the Fermi level.", "The resistivity times λ is 11.7 × 10⁻¹⁶ Ω m² along a, 22.0 along b and 25.5 along c, with a harmonic mean of 17.6.", "The remaining notes are on the crystal's structure and ground state.", "The crystal lies 14 meV per atom above another structure of this formula, one built by analogy with a form of SmNiGa₂, in space group Cmmm."]}, "run_times": {"this_property": ["Our DFT code, r²SCAN single point with band energies (8 atoms, 320 k-points, bands at 102 k-points): 23 s on 4 vCPUs (AMD EPYC).", "Our DFT code, r²SCAN single point with band energies, 4 runs (8 atoms, 320 k-points): from 9 s (bands at 264 k-points) to 13 s (bands at 672 k-points) on 16 vCPUs (AMD EPYC), summing to 43 s.", "BoltzTraP2, band interpolation and Boltzmann transport, 3 runs (8 atoms, 6 bands): from 4 s (102 irreducible k-points) to 8 s (264 irreducible k-points) on 4 vCPUs (AMD EPYC), summing to 19 s.", "Together these used 14 vCPU-minutes."]}}